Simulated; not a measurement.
{"formula": "Ti2Fe2Zn", "space_group": "Immm", "property": "optical response and colour of a metal", "method": {"name": "r²SCAN", "program": "dft", "known_error": "In our tests on 21 metals, its reflectance near 633 nm missed the measured one by 4 percentage points in the median, but by 19 to 28 in copper, TiN and AuAl₂, and in an earlier test by 38 in VN."}, "notes": ["The spectrum is that of independent particles, without local fields or spin–orbit coupling. The free electrons' damping isn't calculated, but taken as 0.1 eV. The transitions between bands are smeared by 0.1 eV, and their lifetimes, which would smooth peaks and dips, are left out.", "A reflectance is a flat surface's at normal incidence, and the colour is that of its mirror reflection in daylight. They and ε are means over polarisations. The film is free-standing and has that mean ε, and the sunlight is AM1.5G. The sphere is far smaller than the wavelength, and a value for a range is a mean over photon energy. The dip is the lowest clear local minimum from 390 to 750 nm, and its place is only rough.", "These are the figures of the magnetic order that is given, and can change much with that order. The plasma energy and colour can be far off if the moments are false.", "The lowest plasmon is taken as the first energy at which ε₁ rises through zero with an ε₂ under 2, or under 5 if that zero is sharp. The strongest peak of energy loss can lie far higher. Over 8 eV ε₁ often grazes zero, so the plasmon can be many eV wide, and another zero could have counted. Its energy hasn't been tested against measurement.", "The remaining notes are on the crystal's structure and ground state.", "r²SCAN puts the magnetic metals Cr, Fe and Co too low in energy beside many of their compounds, so one that has been made can seem unstable, most of all where that element is among its competing phases.", "r²SCAN can give a metal moments that are too large, or that the real one lacks, and can choose the wrong order."], "values": {"unscreened_plasma_energy_of_free_electrons_eV": 3.81, "least_unscreened_plasma_energy_over_polarisations_eV": 3.2, "polarisation_of_plasmon_and_onset": "along a", "lowest_plasmon_eV": 14.84, "interband_onset_eV": null, "reflectance_percent": {"450 nm": 53, "550 nm": 53, "633 nm": 52, "650 nm": 53}, "permittivity_at_633_nm": {"ε1": 4.0, "ε2": 22}, "dip_in_reflectance": {"wavelength_nm": 480, "reflectance_percent": 52}, "interband_ε2": {"0.5 eV": 66, "0.75 eV": 44, "1 eV": 32, "1.25 eV": 28, "1.5 eV": 26, "2 eV": 22, "3 eV": 22, "5 eV": 7.3}, "colour_CIELAB": {"L*": 78, "a*": 0, "b*": 0, "C*": 0}, "sunlight_absorbed_by_an_opaque_piece_percent": 42, "daylight_through_a_10_nm_film_percent": 20, "width_of_hyperbolic_range_eV": 0.0, "absorption_of_a_small_sphere_in_water_um2_per_um3": {"400 to 700 nm": 12, "700 to 1350 nm": 5.2}, "mean_interband_ε2_from_800_to_2500_nm": 36}, "structure": {"cell": {"a": 4.031, "b": 5.023, "c": 7.055}, "sites": [["Ti", "4i", 0, 0, 0.2972], ["Fe", "4g", 0, 0.2817, 0], ["Zn", "2b", 0, 0.5, 0.5]], "relaxed_in": "r²SCAN", "starting_structure": "a guess, made by putting other elements into a structure that a learned potential had relaxed, and scaling its cell"}, "ground_state": {"method": "r²SCAN", "program": "dft", "energy_above_hull_meV_per_atom": 243, "magnetic_order": "ferrimagnetic"}, "notes_on_the_results": {"notes": ["The free electrons' plasma energy is 3.81 eV (4.3 along a, 3.2 along b and 3.8 along c). The plasmon is given for light polarised along a, where the crystal conducts best. That polarisation's ε₁ first rises through zero at 1.91 eV, but with an ε₂ of 17 that is too damped to count as a plasmon. The lowest zero that is sharp, or has little loss, is the plasmon at 14.84 eV.", "For light polarised along a, the ε₂ of the transitions between bands is already over 1 at 0.3 eV, the lowest energy that is looked at, so no onset is given. A clear window, in which it stays under 1 just above the plasmon, is looked for only where the plasmon lies under 5 eV.", "At 633 nm, depending on the polarisation, it reflects 50% along a, 57% along b and 50% along c, a contrast of 8 points by the unrounded values.", "The absorption of a small sphere of it in water has no strong, clear peak between 0.5 and 5 eV, but rises to 73 μm² per μm³ by 5 eV. The sphere's plasmon needs ε₁ near −3.5 and a small ε₂.", "From 0.75 eV to 1.90 eV, ε₁ is negative for one polarisation and positive for another, and that is the widest of several such stretches. But to count as hyperbolic it has to be larger in size than ε₂ in both, and no such range is 0.05 eV wide. Within that stretch it comes nearest at 1.08 eV, where ε is −9.9 + 25i along a, 12 + 28i along b and −9.9 + 36i along c."]}, "run_times": {"this_property": ["r²SCAN single point with independent-particle optics (5 atoms, 1,296 k-points, 79 bands, k·p interpolation between the k-points, spin-polarised): 2.7 min on 4 vCPUs (AMD EPYC)."]}}